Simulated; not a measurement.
{"formula": "Rb2PdS2", "space_group": "Immm", "property": "band gap", "method": {"name": "HSE06, without phonons or spin–orbit coupling, but for the values that name the coupling", "program": "dft", "known_error": "In our tests on nine compounds of Pd, Pt or Ir without moments, none an oxide, fluoride or chloride, HSE06 missed the measured gap by 0.3 eV on average, either way."}, "notes": ["HSE06's band edges were sought on its k-mesh, at points where the ground state's bands lie at or near their edges, and where its own levels pointed to a narrower gap. So a place that symmetry doesn't fix is usually taken from those bands, and is only rough.", "Coordinates of k are in the reciprocal axes of the conventional cell."], "caution": "The crystal's structure or ground state is in some doubt; see the notes after the results.", "values": {"band_gap_eV": 2.28, "gap_type": "indirect", "valence_top_at": "near k = (0.48, 0, 0.12)", "conduction_bottom_at": "near k = (0.26, 0.5, 0)", "least_direct_gap_eV": 2.84, "least_direct_gap_at": "zone-boundary point k = (0.5, 0.5, 0.5)", "band_gap_with_spin_orbit_eV": 2.28}, "structure": {"cell": {"a": 3.636, "b": 7.295, "c": 9.745}, "sites": [["Rb", "4i", 0, 0, 0.3094], ["Pd", "2b", 0, 0.5, 0.5], ["S", "4g", 0, 0.2112, 0]], "relaxed_in": "r²SCAN+rVV10", "starting_structure": "a calculated one, made by putting other elements into a structure from the Materials Project or the Crystallography Open Database and relaxing it with the learned potential PET-OMat"}, "ground_state": {"method": "r²SCAN+rVV10", "program": "dft", "energy_above_hull_meV_per_atom": 0, "band_gap_eV": 1.32, "magnetic_order": "none"}, "notes_on_the_results": {"notes": ["Spin–orbit coupling doesn't change the gap in r²SCAN on this structure, and so is taken not to change HSE06's.", "The remaining notes are on the crystal's structure and ground state.", "Learned potentials relaxed some other structures of this formula and put them higher, and DFT didn't calculate them, so one may still be lower."]}, "run_times": {"this_property": ["HSE06 single point with band energies (5 atoms, 135 k-points, bands at 8 k-points): 17 s on 16 vCPUs (AMD EPYC).", "r²SCAN single point, 2 runs (5 atoms): 6 s (288 k-points) and 7 s (80 k-points) on 4 vCPUs (AMD EPYC).", "r²SCAN single point with band energies, 3 runs (5 atoms, 80 k-points): from 6 s (bands at 102 k-points) to 8 s (bands at 30 k-points) on 4 vCPUs (AMD EPYC), summing to 21 s.", "r²SCAN+SOC single point with band energies (5 atoms, 80 k-points, with a search for the band edges over many further k-points): 7 s on 16 vCPUs (AMD EPYC).", "Together these used 8.7 vCPU-minutes.", "Of these, the runs added for a study of the band edges with spin–orbit coupling (methods run: r²SCAN, r²SCAN+SOC) used 4.1 vCPU-minutes.", "A calculation may also rest on runs that weren't added for it."]}}